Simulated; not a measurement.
{"formula": "TiTeSe", "space_group": "P2/m", "property": "electric field gradients and quadrupole couplings", "method": {"name": "r²SCAN+rVV10", "program": "dft", "known_error": "In our tests on 74 crystals, 83 quadrupole couplings of various elements lay typically 10% from the measured ones, and within 25% four times in five, though small ones can be far off."}, "notes": ["The gradients are for atoms at rest. Vzz is the tensor's principal value of largest size. A coupling is the size of eQVzz/h, for the isotope's tabulated quadrupole moment Q (Stone, IAEA, INDC(NDS)-0833, 2021). A site's number counts its element's sites in the structure's order.", "Spin–orbit coupling is left out, which can move the gradients at and beside Te. In our tests it moved some heavy elements' by next to nothing, and Bi's in Bi₂Se₃ by over half."], "caution": "Some of these results are doubtful; see the notes after them.", "values": {"sites": {"Ti1": {"Vzz_1e21_V_per_m2": -2.09, "asymmetry": 0.83, "Vzz_axis": "at 51° to its shortest bond (to Se)", "isotope": "49Ti", "quadrupole_coupling_size_MHz": 12.5, "highest_NQR_line_MHz": 2.47}, "Ti2": {"Vzz_1e21_V_per_m2": -3.06, "asymmetry": 0.37, "Vzz_axis": "at 57° to its shortest bond (to Se)", "isotope": "49Ti", "quadrupole_coupling_size_MHz": 18.2, "highest_NQR_line_MHz": 3.86}, "Te": {"Vzz_1e21_V_per_m2": 11.7, "asymmetry": 0.82}, "Se": {"Vzz_1e21_V_per_m2": -4.46, "asymmetry": 0.58}}}, "structure": {"cell": {"a": 6.34, "b": 3.62, "c": 6.501, "beta": 92.4}, "sites": [["Ti", "1a", 0, 0, 0], ["Ti", "1e", 0.5, 0.5, 0], ["Te", "2m", 0.3206, 0, 0.7246], ["Se", "2n", 0.1777, 0.5, 0.2244]], "relaxed_in": "r²SCAN+rVV10", "starting_structure": "a calculated one from the Open Quantum Materials Database"}, "ground_state": {"method": "r²SCAN+rVV10", "program": "dft", "energy_above_hull_meV_per_atom": 15, "magnetic_order": "none"}, "notes_on_the_results": {"notes": ["At Te and Se, a coarser mesh of k-points may change the gradient by up to a quarter, or by 0.04 × 10²¹ V/m² where it is small.", "Where the asymmetry is near 1, Vzz's sign and axis say little.", "The remaining notes are on the crystal's structure and ground state.", "The crystal lies 15 meV per atom above another structure of this formula, one from the Materials Project in space group P3m1."]}, "run_times": {"this_property": ["r²SCAN+rVV10 single point with electric field gradients, 2 runs (6 atoms): 19 s (1,176 k-points) and 46 s (2,720 k-points) on 16 vCPUs (Intel Xeon)."]}}